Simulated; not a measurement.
{"formula": "Ru6ZnSi5", "space_group": "Immm", "property": "surface energy and work function", "of": {"face": "(1 0 0)", "termination": "Ru6ZnSi5, with Ru6ZnSi5 at 2.06 Å beneath it as cut"}, "method": {"name": "r²SCAN on a slab", "program": "dft", "known_error": "In our r²SCAN tests, work functions were 0.2 eV too low on average and up to 0.7 (37 faces of 16 crystals), and five elements' mean surface energies within 21% of measurement; compounds' are untested."}, "notes": ["The surface stress is rough: in our test on one face of a metal, it went from 0.8 to 1.9 N/m with the mesh and the thickness.", "The cut breaks 27.6 Ru–Si (2.50 to 2.55 Å), 16.6 Ru–Ru (2.85 to 2.95 Å), 5.5 Ru–Zn (2.56 Å) and 5.5 Zn–Si (2.89 Å) bonds per nm², for the two new faces together.", "The slab is bare and stoichiometric. A learned potential (PET-OMat) chose its cut and starting positions, from which r²SCAN relaxed it. A reconstruction may have been missed, and no other thickness was tried."], "structure": {"cell": {"a": 4.122, "b": 5.851, "c": 12.377}, "sites": [["Ru", "4g", 0, 0.2594, 0], ["Ru", "8l", 0, 0.2446, 0.3294], ["Zn", "2b", 0, 0.5, 0.5], ["Si", "2c", 0.5, 0.5, 0], ["Si", "4i", 0, 0, 0.1636], ["Si", "4j", 0.5, 0, 0.3326]], "relaxed_in": "r²SCAN", "starting_structure": "a guess, made by putting other elements into another crystal's structure, and relaxing or resizing it with learned potentials", "slab": {"atoms": 60, "thickness_A": 10.3, "surface_cell": {"a": 5.85, "b": 12.38, "gamma": 90.0}}}, "values": {"surface_energy_J_per_m2": 1.96, "work_function_eV": 4.83, "tensile_surface_stress_averaged_over_directions_N_per_m": 4.2, "outer_atoms_move_out_from_slab_middle_A": {"Ru": -0.06, "Zn": 0.27, "Si": -0.03}}, "ground_state": {"method": "r²SCAN", "program": "dft", "energy_above_hull_meV_per_atom": 0, "magnetic_order": "none"}, "run_times": {"this_property": ["The learned potential PET-OMat, first guess at the structure, which DFT may not use (12 atoms): 10 s on 4 vCPUs (AMD EPYC).", "The learned potential PET-OMat, screening and relaxations of candidate slabs, 3 runs (at most 112 atoms): from 27 s (1 face) to 4.7 min (15 faces) on 16 vCPUs (AMD EPYC), summing to 6.1 min.", "r²SCAN relaxation in a fixed cell, 4 runs (cell with vacuum): from 38 s (24 atoms, 63 k-points, 5 steps) to 1.8 min (48 atoms, 30 k-points, 6 steps) on 16 vCPUs (Intel Xeon), summing to 5.1 min.", "r²SCAN single point, 8 runs: from 45 s (24 atoms, 140 k-points, cell with vacuum) to 1.9 min (12 atoms, 1,600 k-points) on 16 vCPUs (Intel Xeon), summing to 9.7 min.", "Together these used 5.6 vCPU-hours.", "These runs were for 4 cuts of its faces together."]}}